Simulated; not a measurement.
{"formula": "C9H7NO4Zn", "space_group": "C2/c", "property": "point defect", "of": {"defect": "O vacancy", "site": ["O", "8f", 0.0584, 0.097, 0.5719]}, "method": {"name": "r²SCAN+rVV10 supercell at one k-point, searched from several starting structures in PBEsol, corrected for its size, and set against HSE06's band edges", "program": "VASP 6.6.1, with our DFT code for the band edges and the permittivity, and pydefect 0.10.1 for the correction", "known_error": "Seven anion vacancies' levels were 0.6 eV from measured ones on average; formation energies were 0.5 eV off for Schottky and Frenkel pairs, nearly all in halides, and a like calculation of neutral oxygen vacancies was 0.8 eV off."}, "notes": ["The remaining notes are on the crystal's structure and ground state.", "The gap in r²SCAN+rVV10 is typically 20 to 30% too narrow, by our tests."], "caution": "Some of these results are doubtful; see the notes after them.", "values": {"host_band_gap_eV": 4.69, "stable_charges": [2, 1, 0, -1], "transition_levels": [{"charges": "+2/+1", "above_valence_band_eV": 0.58, "below_conduction_band_eV": 4.11}, {"charges": "+1/0", "above_valence_band_eV": 2.01, "below_conduction_band_eV": 2.68}, {"charges": "0/-1", "above_valence_band_eV": 4.17, "below_conduction_band_eV": 0.52}], "formation_energy_with_fermi_level_at_valence_band_top_eV": {"+2": -0.66, "+1": -0.08, "0": 1.93, "-1": 6.1}, "formation_energy_with_fermi_level_in_mid_gap_eV": 1.93, "growth_for_these_energies": {"chemical_potentials_from_elements_at_0_K_eV": {"O": -2.55}, "in_equilibrium_with": ["the phases into which the crystal would decompose, in its place", "elemental C", "solid H₂O from the Materials Project", "solid (NH₄)₂CO₃·H₂O from OQMD", "solid NH₃·H₂O"]}, "opposite_growth": {"chemical_potentials_from_elements_at_0_K_eV": {"O": -2.45}, "in_equilibrium_with": ["the phases into which the crystal would decompose, in its place", "elemental C", "solid H₂O from the Materials Project", "solid ZnO from the Materials Project", "solid (NH₄)₂CO₃·H₂O from OQMD", "solid Zn₇(CO₃)₂(OH)₁₀ from the Materials Project"], "adds_to_formation_energy_eV": 0.1}, "unpaired_electrons": {"+2": 0, "+1": 1, "0": 0, "-1": 1}, "capture_of_a_carrier": {"charge_before": 1, "captures": "electron", "zero_phonon_line_eV": 2.68, "relaxation_energy_eV": 1.46, "mean_phonon_energy_meV": 67, "huang_rhys_factor": null, "classical_barrier_to_nonradiative_capture_eV": 0.25, "emission_peak_if_radiative_eV": 1.22, "emission_width_at_300_K_eV": 0.79}}, "structure": {"cell": {"a": 8.498, "b": 13.953, "c": 7.169, "beta": 112.53}, "sites": [["N", "4e", 0, 0.2316, 0.25], ["H", "4e", 0, 0.5061, 0.25], ["H", "8f", 0.1311, 0.2361, 0.8008], ["H", "8f", 0.1512, 0.3185, 0.6243], ["H", "8f", 0.2265, 0.165, 0.118], ["Zn", "4e", 0, 0.0846, 0.25], ["C", "4e", 0, 0.4284, 0.25], ["C", "8f", 0.1385, 0.2787, 0.2503], ["C", "8f", 0.1448, 0.3789, 0.2606], ["C", "8f", 0.1943, 0.0663, 0.7025], ["C", "8f", 0.2208, 0.2805, 0.7653], ["O", "8f", 0.0584, 0.097, 0.5719], ["O", "8f", 0.2093, 0.01, 0.304]], "relaxed_in": "r²SCAN+rVV10", "starting_structure": "a measured one from the Crystallography Open Database"}, "ground_state": {"method": "r²SCAN+rVV10", "program": "our DFT code", "energy_above_hull_meV_per_atom": 161, "magnetic_order": "none"}, "notes_on_the_results": {"notes": ["Charges from +2 to −2 were calculated, in a supercell of 88 atoms whose images lie 8.5 Å apart. There, at one mean-value k-point, away from Γ, VASP relaxed ten defect structures with PBEsol, and then, with r²SCAN+rVV10, the best at each charge that the defect held. A relaxation stops, often at its first step in the second functional, once it is predicted to gain under 4 meV more in the first or 8 meV in the second, and that gain is counted. One that runs out of steps may have up to 50 meV left. The size correction (after Kumagai and Oba) uses a static permittivity of 4.2 to 5.0 by axis. Of two sites it is on the one that is lowest at a charge of 0, by 0.46 eV in PBEsol. Its other charges were started only there, and on another site its levels may differ.", "Aligned by the mean electrostatic potential, HSE06's valence-band top lies 0.64 eV below r²SCAN+rVV10's, and its conduction-band bottom 0.42 eV above r²SCAN+rVV10's, whose gap is 3.63 eV with the supercell's settings. Unless it is said below, a deep level stays put while those edges move, so its depth changes by that edge's shift.", "At a charge of 0, its nearest C (at first 1.25 Å away) moves about 0.15 Å inwards. At a charge of −1, with one unpaired electron and 65% of the atoms' spin on two C and one O, its nearest C (at first 1.25 Å away) moves about 0.1 Å inwards. At a charge of +1, with one unpaired electron and 79% of the atoms' spin on one C and one O, its nearest C (at first 1.25 Å away) moves about 0.25 Å outwards. At a charge of +2, its nearest C (at first 1.25 Å away) moves about 0.6 Å outwards.", "By these energies the crystal can't form from H₂, N₂ and O₂ at 1000 K and 1 bar (−0.71 eV for H, −1.03 eV for N and −1.10 eV for O), so, of the growths that its competing phases allow, the one that needs the least of those gases is taken, whether or not it is the best. These energies put the crystal 161 meV per atom above its competing phases of other formulas, so it is taken as level with them, which narrows the chemical potentials' range or fixes them.", "At a charge of +1 the defect can capture an electron from the conduction-band bottom, which frees 2.68 eV. The atoms then move, by 9.0 amu^½ Å in mass-weighted distance, and give 1.46 eV to phonons, so the emission peaks at 1.22 eV. Of that relaxation, 0.21 eV is the correction for the cell's size, mostly for the ions' polarisation beyond it. The motion and its forces are only those within the cell. By the forces that set off that motion, the phonons' mean energy is 67 meV, and so the Huang–Rhys factor is 22. That makes the band 0.74 eV wide at half its height in the cold, and 0.79 eV at 300 K. The two states' parabolas cross 0.25 eV up, which is the classical barrier to capture without light. Any error in HSE06's gap passes into these energies. Stiff modes rule the phonons' mean energy, and far softer ones the atoms' motion, so that Huang–Rhys factor can't be trusted. The electron is taken from its band's edge, though by this method it first traps itself in this crystal, by 0.39 eV, which would lower the zero-phonon line by as much. In our tests in GaN, this method's emission peaks were 0.15 to 0.9 eV too low.", "With the Fermi level at the valence-band top, the formation energy is 12.25 eV at a charge of −2. By these runs that charge is never stable, and in a larger cell the defect may not keep it.", "With the Fermi level less than 0.33 eV above the valence-band top its energy is below zero, so it would form until it had pushed the Fermi level back. No growth is in equilibrium with so unstable a crystal. Its own atoms' chemical potentials are on average 0.16 eV higher than those that are used, and one element's may be many times that, which would shift the formation energies, but not the levels.", "The level (+2/+1) lies inside r²SCAN's own valence band, and would leave the gap if it moved with that edge to HSE06's. By this method, the last hole at a charge of +2 is bound hardly more deeply, if at all, than one that traps itself in the perfect crystal, which gains 0.59 eV with its self-interaction avoided. So it may belong or pass to the host, and that charge may not be stable. By this method, the last electron at a charge of −1 is bound hardly more deeply, if at all, than one that traps itself in the perfect crystal, which gains 0.39 eV with its self-interaction avoided. So it may belong or pass to the host, and that charge may not be stable. HSE06 often makes so wide a gap too narrow, by a few tenths of an eV or, in the widest, by over 2 eV, so levels may lie further from one edge or both than is given, and one just inside the true gap may be missed. The edges' error also passes into the formation energies of charged states, and of those with a shallow or localised carrier."]}, "run_times": {"this_property": ["Our DFT code, r²SCAN single point (44 atoms, 24 k-points): 13 s on 4 vCPUs (AMD EPYC).", "Our DFT code, r²SCAN single point (44 atoms, 120 k-points): 17 s on 16 vCPUs (AMD EPYC).", "Our DFT code, r²SCAN single point with band energies, 2 runs (44 atoms, 24 k-points): 9 s (bands at 38 k-points) and 17 s (bands at 81 k-points) on 16 vCPUs (AMD EPYC).", "Our DFT code, HSE06 single point with band energies (44 atoms, 20 k-points, bands at 2 k-points): 2.2 min on 16 vCPUs (AMD EPYC).", "Our DFT code, r²SCAN single point with band energies (44 atoms, 60 k-points, bands at 4 k-points): 12 s on 16 vCPUs (AMD EPYC).", "Our DFT code, r²SCAN DFPT Γ-point phonons, permittivity and Born charges with their ground state (44 atoms, 24 k-points, further k-points of its own for the field's response): 76 s on 16 vCPUs (AMD EPYC).", "pydefect, finite-size charge corrections, 13 runs: 2 s each on 4 vCPUs (AMD EPYC), summing to 26 s.", "Its runs, timed or not, include those on the perfect crystal, and any on an element, but not those behind its hull of competing phases."]}}